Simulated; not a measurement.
{"formula": "Sc2Pt4AlGe", "space_group": "Amm2", "property": "orbital make-up of the electronic states", "method": {"name": "r²SCAN, with Löwdin's projections of the states", "program": "our DFT code", "known_error": "In our tests on 61 crystals, our DFT code and VASP agreed within 0.05 eV on a centre and 1 point on a share nine times in ten, but another choice of orbitals often changes a share by 10 to 60% of itself, and typically moves a centre by 0.1 eV, or by 0.3 for an early metal's d and 0.7 for a metal's p."}, "notes": ["Our DFT code projects the states on free atoms' orbitals, made orthogonal by Löwdin's method, and our own script averages over energy, so counts and shares are approximate.", "A shell's centre is the mean energy of the middle 80% of its filled states, over all its element's atoms, and its marks are the means around their 10% and 90% points. Its count includes its share of the bonds, so a formally empty shell has one too.", "Energies are from the Fermi level, and states are counted down to −12 eV, or −17 for Sc 3d, Al 3p, Ge 4s and Ge 4p. A shell may have gaps between its marks, so its centre is a mean and needn't be a level. Weight in a distant band can pull a mark far out, and the centre too.", "Densities of states are of both spins, and are converged to about 5%, except beside narrow peaks and in dips. Those at the Fermi level are averaged over about 0.1 eV, so beside a steep edge they take in its tail.", "The rest of the states lies in shells that aren't named, such as most elements' outer s, or in no orbital, as between the atoms. Most metals' empty p shells aren't projected on, so their neighbours' counts and shares take in part of that weight.", "The d shell of Sc is wide enough to take in part of the neighbours' states, so its weight in the filled states and at the Fermi level can be too high.", "These states are calculated without spin–orbit coupling, which would split Pt 5d."], "values": {"filled_shells": {"Sc 3d": {"electrons_per_atom": 1.8, "centre_eV": -2.56, "lower_mark_eV": -5.7, "upper_mark_eV": -0.4}, "Pt 5d": {"electrons_per_atom": 9.0, "centre_eV": -3.65, "lower_mark_eV": -5.5, "upper_mark_eV": -1.7}, "Al 3p": {"electrons_per_atom": 2.3, "centre_eV": -3.92, "lower_mark_eV": -6.9, "upper_mark_eV": -0.6}, "Ge 4s": {"electrons_per_atom": 1.5, "centre_eV": -9.53, "lower_mark_eV": -11.3, "upper_mark_eV": -2.2}, "Ge 4p": {"electrons_per_atom": 2.9, "centre_eV": -4.41, "lower_mark_eV": -6.9, "upper_mark_eV": -0.7}}, "states_at_the_fermi_level_per_eV_per_atom": 0.28, "mean_states_per_eV_per_atom_in_ranges_from_the_fermi_level": {"−1.5 to 0 eV": 0.5, "−0.3 to 0 eV": 0.38, "0 to 0.3 eV": 0.21, "0 to 1.5 eV": 0.39}, "shares_at_the_fermi_level_percent": {"Sc 3d": 32, "Pt 5d": 24, "Al 3p": 15, "Ge 4p": 11, "Ge 4s": 1, "the rest": 17}, "states_at_the_fermi_level_per_eV_per_atom_of_its_element": {"Sc 3d": 0.36, "Pt 5d": 0.13, "Al 3p": 0.33, "Ge 4s": 0.03, "Ge 4p": 0.24}}, "structure": {"cell": {"a": 7.167, "b": 3.541, "c": 10.404}, "sites": [["Sc", "2a", 0, 0, 0], ["Sc", "2b", 0.5, 0, 0.0759], ["Pt", "4c", 0.2007, 0, 0.671], ["Pt", "4c", 0.2962, 0, 0.409], ["Al", "2a", 0, 0, 0.2769], ["Ge", "2b", 0.5, 0, 0.7983]], "relaxed_in": "r²SCAN", "starting_structure": "a calculated one from the Open Quantum Materials Database"}, "ground_state": {"method": "r²SCAN", "program": "our DFT code", "energy_above_hull_meV_per_atom": 43, "magnetic_order": "none"}, "notes_on_the_results": {"notes": ["Within 1.5 eV of the Fermi level the density of states, per eV and atom and averaged over about 0.1 eV, is highest (0.83) at +1.35 eV. Within 1.5 eV of the Fermi level it is lowest (0.20) at +0.25 eV."]}, "run_times": {"this_property": ["Our DFT code, r²SCAN single point with density of states (8 atoms, 605 k-points, 3,600-point k-mesh for the density of states): 51 s on 16 vCPUs (AMD EPYC)."]}}